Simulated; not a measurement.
{"formula": "Sr2LaInSe4", "space_group": "P2/m", "property": "effective masses", "method": {"name": "r²SCAN+rVV10 without spin–orbit coupling or phonons, as the bare bands' conductivity masses, averaged over each edge's carriers at 300 K", "program": "The DFT code and BoltzTraP2 26.3.1"}, "notes": ["A carrier's mass is the harmonic mean over directions.", "The distance to the next band is the least at one k-point, among the states within 0.1 eV of the edge.", "Coordinates of k are in the reciprocal axes of the conventional cell."], "caution": "Some of these results are doubtful; see the notes after them.", "structure": {"cell": {"a": 7.468, "b": 4.416, "c": 7.806, "beta": 108.85}, "sites": [["Sr", "1a", 0, 0, 0], ["Sr", "1f", 0, 0.5, 0.5], ["La", "1e", 0.5, 0.5, 0], ["In", "1g", 0.5, 0, 0.5], ["Se", "2m", 0.2561, 0, 0.7621], ["Se", "2n", 0.2491, 0.5, 0.232]], "relaxed_in": "r²SCAN+rVV10", "starting_structure": "a calculated one from the Alexandria database"}, "values": {"electron_mass_mₑ": 0.53, "electron_masses_by_direction_mₑ": {"along [101]": 0.37, "along b": 0.37, "at 2° from [10−1]": 4.0}, "electron_density_of_states_mass_mₑ": 0.77, "effective_density_of_conduction_states_at_300_K_per_cm3": 1.7e+19, "conduction_bottom_at": "Γ", "distance_to_the_next_conduction_band_eV": 1.23, "hole_mass_mₑ": 0.45, "hole_masses_by_direction_mₑ": {"at 9° from the normal to the ab plane": 0.27, "along b": 0.52, "at 9° from a": 0.97}, "hole_density_of_states_mass_mₑ": 0.48, "effective_density_of_valence_states_at_300_K_per_cm3": 8.4e+18, "valence_top_at": "zone-boundary point k = (0, 0, 0.5)", "distance_to_the_next_valence_band_eV": 1.76}, "ground_state": {"method": "r²SCAN+rVV10", "program": "dft", "energy_above_hull_meV_per_atom": 109, "magnetic_order": "none"}, "notes_on_the_results": {"notes": ["The gap of these bands, 0.17 eV, is well under HSE06's with spin–orbit coupling, 0.45, so a light band's mass is probably too light.", "The remaining notes are on the crystal's structure and ground state.", "In r²SCAN+rVV10, a gap as narrow as this crystal's is often half the real one, or less."], "on_the_method": {"known_error": "These bands' gap is far from HSE06's, which our tests don't cover, and a light band's mass can then be off by a factor of two or more."}}, "run_times": {"this_property": ["r²SCAN+rVV10 single point with band energies, 5 runs (8 atoms, 96 k-points): from 10 s (bands at 72 k-points) to 13 s (bands at 320 k-points) on 16 vCPUs (AMD EPYC), summing to 57 s.", "BoltzTraP2, band interpolation and Boltzmann transport (8 atoms, 2 bands, 569 irreducible k-points): 6 s on 4 vCPUs (AMD EPYC).", "Together these used 16 vCPU-minutes."]}}